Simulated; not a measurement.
{"formula": "Hf5TaRu4", "space_group": "P4/mmm", "property": "electric field gradients and quadrupole couplings", "method": {"name": "r²SCAN", "program": "dft", "known_error": "In our tests on 74 crystals, 83 quadrupole couplings of various elements lay typically 10% from the measured ones, and within 25% four times in five, though small ones can be far off."}, "notes": ["Spin–orbit coupling is left out, which can move the gradients at and beside Hf and Ta. In our tests it moved some heavy elements' by next to nothing, and Bi's in Bi₂Se₃ by over half."], "caution": "Some of these results are doubtful; see the notes after them.", "values": {"sites": null}, "structure": {"cell": {"a": 3.229, "c": 16.746}, "sites": [["Hf", "1a", 0, 0, 0], ["Hf", "2g", 0, 0, 0.1936], ["Hf", "2g", 0, 0, 0.3863], ["Ta", "1d", 0.5, 0.5, 0.5], ["Ru", "2h", 0.5, 0.5, 0.0963], ["Ru", "2h", 0.5, 0.5, 0.2886]], "relaxed_in": "r²SCAN", "starting_structure": "a calculated one from the Alexandria database"}, "ground_state": {"method": "r²SCAN", "program": "dft", "energy_above_hull_meV_per_atom": 29, "magnetic_order": "none"}, "notes_on_the_results": {"notes": ["The gradients are for atoms at rest. Vzz is the tensor's principal value of largest size, in 10²¹ V/m², and η its asymmetry. C_Q is the size of eQVzz/h, for ¹⁷⁷Hf, which has spin 7/2 and Q = +3370 mb (Stone, IAEA, INDC(NDS)-0833, 2021). A site's number counts its element's sites in the structure's order. None is given as a value, since a gradient at Hf didn't settle.", "The gradient at Hf1 didn't settle, since its Vzz of about +0.04 changes by 0.05 on a coarser mesh of k-points.", "The gradient at Hf2 didn't settle, since its Vzz of about +0.08 changes by 0.06 on a coarser mesh of k-points.", "The gradient at Hf3 didn't settle, since its Vzz of about +0.18 changes by 0.12 on a coarser mesh of k-points.", "Vzz at other sites: Ta +18.8, Ru1 −0.40, Ru2 −0.57.", "At another element's site that isn't called unsure, a coarser mesh of k-points may change the gradient by up to a quarter, or by 0.04 × 10²¹ V/m² where it is small."]}, "run_times": {"this_property": ["r²SCAN single point with electric field gradients, 2 runs (10 atoms): 9 s (1,176 k-points) and 49 s (2,352 k-points) on 16 vCPUs."]}}